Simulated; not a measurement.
{"formula": "Y2PdGe2", "space_group": "C2/m", "property": "relaxed structure and formation energy", "method": {"name": "r²SCAN", "program": "dft", "known_error": "On alloys and other crystals with few anions or none in our tests, it missed measured formation enthalpies by 0.05 eV per atom and volumes by 1.5% on average. Its competing phases and elements may have used any of our builds. Put on one zero, their energies agreed within 0.13 meV per atom in nine of ten, but about one magnetic run in fifty ended in another state."}, "notes": ["A learned potential took the relaxation's first steps, and DFT finished it. No distortion of lower symmetry was looked for, except any that an order of spins or orbitals brings, so the crystal may be unstable against one.", "The hull is built from a list of measured and predicted phases of these elements, in the same method. Most of those were relaxed by a learned potential and then loosely by DFT, which in a few left the potential's cell as it was.", "In our tests the cohesive energies of 22 transition metals missed by 0.4 eV per atom on average, and a compound carries its elements' errors in proportion.", "The states at the Fermi level are averaged over about 0.1 eV.", "A label such as Y1 counts that element's sites, in the structure's order.", "The formation energy is relative to hcp Y (ferromagnetic in r²SCAN, unlike the real metal; the moments lower that metal by about 40 meV per Y atom), fcc Pd (ferromagnetic in r²SCAN, unlike the real metal; the moments lower that metal by about 10 meV per Pd atom) and diamond Ge.", "Our list of phases has no other structure of this formula, so none was compared.", "r²SCAN can give a metal moments that are too large, or that the real one lacks, and can choose the wrong order."], "values": {"formation_energy_eV_per_atom": -1.009, "energy_above_hull_meV_per_atom": 13, "cohesive_energy_eV_per_atom": 5.03, "band_gap_eV": 0.0, "states_at_fermi_level_per_eV_per_atom": 0.42, "unenhanced_sommerfeld_coefficient_mJ_per_K2_per_mol_of_atoms": 1.0, "density_g_per_cm3": 6.84, "volume_Å3_per_atom": 20.84, "magnetic_order": "ferromagnetic", "kind_of_order_is_decided_in_this_method": true, "net_moment_μB_per_formula_unit": 0.55, "dimensions_of_bonding": 3, "is_polar": false, "nearest_neighbours_Å": {"Pd–Ge": 2.52, "Y–Ge": 2.97}, "neighbours": {"Y1": "7 Ge at 2.97 to 3.40 Å, 4 Pd (2 at 3.07, 1 at 3.14 and 1 at 3.19 Å) and 4 Y (1 at 3.58, 1 at 3.63 and 2 at 3.77 Å)", "Y2": "6 Ge at 3.00 to 3.12 Å, 2 Pd at 3.22 Å and 6 Y at 3.51 to 3.77 Å", "Pd": "4 Ge (2 at 2.52, 1 at 2.62 and 1 at 2.75 Å) and 6 Y at 3.07 to 3.22 Å", "Ge1": "3 Pd (2 at 2.52 and 1 at 2.75 Å), 1 Ge at 2.58 Å and 6 Y at 3.00 to 3.40 Å", "Ge2": "1 Pd at 2.62 Å, 1 Ge at 2.63 Å (Pd–Ge–Ge 109°) and 7 Y at 2.97 to 3.12 Å"}, "shortest_distances_of_other_pairs_Å": {"Pd–Pd": 3.54}, "lowest_mixture_of_other_formulas": [{"formula": "YPdGe", "space_group": "Pmmn", "share_of_atoms": 0.6, "formation_energy_eV_per_atom": -1.053, "structure_is_by_analogy": true}, {"formula": "YGe", "space_group": "Cmcm", "share_of_atoms": 0.4, "formation_energy_eV_per_atom": -0.977, "structure_is_from": "the Materials Project"}], "energy_above_that_mixture_meV_per_atom": 13}, "structure": {"cell": {"a": 10.615, "b": 4.31, "c": 10.294, "beta": 117.74}, "sites": [["Y", "4i", 0.0076, 0, 0.3273], ["Y", "4i", 0.1861, 0, 0.1056], ["Pd", "4i", 0.2752, 0, 0.6466], ["Ge", "4i", 0.3626, 0, 0.4336], ["Ge", "4i", 0.4787, 0, 0.1163]], "relaxed_in": "r²SCAN", "before_relaxation": {"source": "a calculated one from the Alexandria database", "space_group": "C2/m", "cell": {"a": 10.651, "b": 4.331, "c": 10.324, "beta": 117.57}, "sites": [["Y", "4i", 0.0066, 0, 0.3281], ["Y", "4i", 0.1847, 0, 0.1075], ["Pd", "4i", 0.278, 0, 0.6474], ["Ge", "4i", 0.3617, 0, 0.4312], ["Ge", "4i", 0.4737, 0, 0.1153]]}}, "run_times": {"relaxation_and_ground_state": ["The learned potential PET-MAD, first guess at the structure, which DFT may not use (10 atoms): 15 s on 4 vCPUs (Intel Xeon).", "r²SCAN single point, 2 runs (10 atoms): 16 s (192 k-points, light settings) and 18 s (60 k-points, spin-polarised) on 4 vCPUs (AMD EPYC).", "r²SCAN single point, 19 runs (spin-polarised): from 9 s (10 atoms, 192 k-points, light settings) to 51 s (40 atoms, 60 k-points, light settings) on 16 vCPUs (AMD EPYC), summing to 9.3 min.", "r²SCAN relaxation (10 atoms, 240 k-points, spin-polarised, 7 steps): 31 s on 16 vCPUs (AMD EPYC).", "r²SCAN single point with band energies (10 atoms, 512 k-points, bands at 283 k-points, spin-polarised): 45 s on 16 vCPUs (AMD EPYC).", "Together these used 2.9 vCPU-hours."]}}